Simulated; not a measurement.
{"formula": "NbS3", "space_group": "P-1", "property": "orbital make-up of the electronic states", "method": {"name": "r²SCAN+rVV10, with Löwdin's projections of the states", "program": "our DFT code", "known_error": "In our tests on 61 crystals, our DFT code and VASP agreed within 0.05 eV on a centre and 1 point on a share nine times in ten, but another choice of orbitals often changes a share by 10 to 60% of itself, and typically moves a centre by 0.1 eV, or by 0.3 for an early metal's d and 0.7 for a metal's p."}, "notes": ["Our DFT code projects the states on free atoms' orbitals, made orthogonal by Löwdin's method, and our own script averages over energy, so counts and shares are approximate.", "A shell's centre is the mean energy of the middle 80% of its filled states, over all its element's atoms, and its marks are the means around their 10% and 90% points. Its count includes its share of the bonds, so a formally empty shell has one too.", "Energies are from the valence-band top, and states are counted down to −17 eV. A shell may have gaps between its marks, so its centre is a mean and needn't be a level. Weight in a distant band can pull a mark far out, and the centre too.", "The shares of the highest filled and the lowest empty state are means over any states that are degenerate with them. Those within 0.3 eV can differ, since a flatter band nearby can outweigh that state.", "The rest of the states lies in shells that aren't named, such as most elements' outer s, or in no orbital, as between the atoms. Most metals' empty p shells aren't projected on, so their neighbours' counts and shares take in part of that weight."], "caution": "The crystal's structure or ground state is in some doubt; see the notes after the results.", "values": {"filled_shells": {"Nb 4d": {"electrons_per_atom": 4.0, "centre_eV": -3.41, "lower_mark_eV": null, "upper_mark_eV": -0.3}, "S 3p": {"electrons_per_atom": 4.3, "centre_eV": -4.22, "lower_mark_eV": -7.0, "upper_mark_eV": -1.8}}, "shares_within_0.3_eV_of_the_valence_band_top_percent": {"Nb 4d": 73, "S 3p": 23, "the rest": 4}, "shares_within_0.3_eV_of_the_conduction_band_bottom_percent": {"S 3p": 52, "Nb 4d": 38, "the rest": 9}, "shares_of_the_highest_filled_state_percent": {"Nb 4d": 69, "S 3p": 27, "the rest": 4}, "shares_of_the_lowest_empty_state_percent": {"S 3p": 55, "Nb 4d": 36, "the rest": 10}}, "structure": {"cell": {"a": 4.995, "b": 6.754, "c": 9.184, "alpha": 90.07, "beta": 97.19, "gamma": 90.02}, "sites": [["Nb", "2i", 0.2137, 0.0973, 0.3447], ["Nb", "2i", 0.2167, 0.6492, 0.3537], ["S", "2i", 0.0244, 0.6229, 0.8126], ["S", "2i", 0.0352, 0.133, 0.837], ["S", "2i", 0.26, 0.3661, 0.544], ["S", "2i", 0.2651, 0.8856, 0.5633], ["S", "2i", 0.3662, 0.8678, 0.1564], ["S", "2i", 0.3779, 0.3764, 0.1857]], "relaxed_in": "r²SCAN+rVV10", "starting_structure": "a calculated one from the Materials Project"}, "ground_state": {"method": "r²SCAN+rVV10", "program": "our DFT code", "energy_above_hull_meV_per_atom": 21, "magnetic_order": "none"}, "notes_on_the_results": {"notes": ["Part of Nb 4d lies far down, among the s bands, which pull its lower mark down to −9.7 eV, so that isn't given as a value.", "The remaining notes are on the crystal's structure and ground state.", "The crystal lies 21 meV per atom above another structure of this formula, one from the Materials Project in space group P2_1/m.", "In r²SCAN+rVV10, a gap as narrow as this crystal's is often half the real one, or less."]}, "run_times": {"this_property": ["Our DFT code, r²SCAN+rVV10 single point with density of states (16 atoms, 120 k-points, 528-point k-mesh for the density of states): 53 s on 16 vCPUs (AMD EPYC)."]}}